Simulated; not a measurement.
{"material": "amorphous Hf₉₃Al₇ oxide", "family": "amorphous high-κ oxides", "design": {"base": "Hf", "second": "Al", "second_percent": 7, "third": null, "third_percent": 0, "fourth": null, "fourth_percent": 0, "nitrogen": 0}, "nominal_atomic_percent": {"Al": 2.36, "Hf": 31.37, "O": 66.27}, "method": "One cell of this glass, which learned potentials quenched from the melt and DFT then relaxed. One cell's values scatter about the glass's. Springs kept the hot anions from pairing. So fast a quench leaves more disorder than a real glass has, and the composition may really crystallise or unmix. VASP then calculated the cells in r²SCAN+rVV10 at one k-point, without spin. A cell counts as relaxed if no force is over 0.15 eV/Å. A learned potential proposes how the ions follow a strain or a field, and directions in which it slides are pinned. That can leave one cell's modulus a fifth too high. The moduli are Voigt's averages, an upper bound. Neighbours are counted within 1.32 times the cation's usual distance to its three nearest anions, and their means are over the cations. The mean bond length averages each kind of bond's median. The formation energy is from the elements' crystals and molecules, whose runs had their own cutoff and k-meshes, with no correction. The electrons' responses are plain r²SCAN's. The spectrum is of independent electrons on a finer mesh, with the empty bands raised by HSE06's shift. Tauc's line is fitted where α is 30,000 to 200,000 per cm, and no gap is given where it ends well below the cells' lowest transitions. The index is at 633 nm, from ε∞ in a finite field, with that spectrum's dispersion.", "check_against_measurements": {"summary": "Against measurements on dense films and bulk glasses of oxides and oxynitrides, this method's mean error, and its root-mean-square error in a change, were: density 1% low and 5% (45 cases); Young's modulus 18% low and 21% (29 cases); index 1% high and 3% (34 cases); dielectric constant κ 3% low and 37% (76 cases); Tauc gap 13% low and 23% (31 cases, and 1 with no value). Over amorphous materials of all sorts, they were 1% high and 2% for 50 bond lengths, and 1% high and 13% for 53 coordination numbers. No formation energy or thermal conductivity was compared.", "properties": {"density": {"bar": "met", "least_change_taken_as_resolved": "12%"}, "Young's modulus": {"bar": "missed, with an error in a change of 21% (23% among films), against a bar of 11% and 64% for predicting no change", "least_change_taken_as_resolved": "26%"}, "refractive index": {"bar": "missed, with an error in a change of 4.1% among films, against a bar of 3.5% and 19% for predicting no change", "least_change_taken_as_resolved": "7%"}, "dielectric constant κ": {"bar": "missed, with an error in a change of 37% (45% among films), against a bar of 15% and 90% for predicting no change", "least_change_taken_as_resolved": "57%"}, "Tauc gap": {"bar": "missed, with an error in a change of 23%, against a bar of 9% and 39% for predicting no change", "least_change_taken_as_resolved": "26%"}, "mean bond length": {"bar": "missed, with an error in a change of 2.7% among films, against a bar of 2% and 22% for predicting no change", "least_change_taken_as_resolved": "4%"}, "mean coordination number": {"bar": "missed, with an error in a change of 13% (15% among films), against a bar of 10% and 69% for predicting no change", "least_change_taken_as_resolved": "17%"}}}, "atoms_in_the_cell": {"Al": 2, "Hf": 32, "O": 67}, "density_g_per_cm3": 9.125, "youngs_modulus_gpa": 160.079, "mean_coordination": 6.324, "mean_bond_length_angstrom": 2.096, "formation_energy_ev_per_atom": -3.695, "static_dielectric_constant": 17.991, "refractive_index": 2.067, "tauc_gap_ev": 5.405, "bulk_modulus_gpa": 153.309, "shear_modulus_gpa": 60.363, "electronic_dielectric_constant": 4.152, "hse06_gap_between_levels_at_gamma_ev": 5.142, "failures": [], "structure_from_the_learned_potential": {"cubic_cell_side_angstrom": 10.784, "positions_angstrom": {"Al": [[2.705, 0.58, 2.345], [0.758, 5.715, 10.38]], "Hf": [[8.626, 7.748, 5.097], [0.848, 2.271, 0.134], [9.536, 0.708, 5.116], [4.274, 8.892, 2.474], [4.541, 1.283, 0.04], [4.748, 3.585, 4.917], [2.728, 8.345, 5.491], [6.59, 3.683, 8.285], [10.17, 3.844, 8.275], [6.525, 4.813, 2.357], [2.596, 5.996, 2.818], [7.861, 1.899, 10.739], [5.991, 6.706, 10.571], [8.349, 6.651, 8.372], [4.482, 9.517, 8.077], [3.582, 4.493, 10.431], [8.111, 4.124, 5.155], [6.7, 9.586, 10.595], [1.819, 9.082, 0.127], [8.369, 10.195, 7.826], [9.607, 4.248, 1.567], [3.464, 5.822, 7.853], [3.117, 0.796, 5.351], [0.47, 5.96, 5.527], [9.055, 7.695, 1.35], [9.887, 0.006, 1.639], [6.375, 1.249, 2.815], [5.588, 6.843, 5.49], [6.295, 10.283, 5.245], [0.574, 8.184, 8.084], [1.094, 0.589, 7.75], [1.028, 2.945, 4.594]], "O": [[9.867, 1.323, 0.03], [6.641, 8.358, 4.676], [10.208, 5.893, 8.708], [5.199, 5.015, 0.784], [6.398, 3.404, 6.269], [1.487, 9.436, 6.624], [1.072, 7.421, 9.936], [1.842, 6.808, 6.919], [6.544, 5.458, 4.421], [5.971, 8.349, 9.063], [0.93, 1.175, 5.758], [7.764, 3.784, 0.813], [6.338, 0.642, 0.828], [10.283, 6.071, 1.005], [10.722, 8.974, 1.036], [10.62, 4.035, 10.378], [0.25, 2.962, 1.994], [4.133, 4.791, 3.292], [8.467, 4.575, 7.23], [2.932, 2.947, 5.527], [6.42, 10.39, 7.25], [1.598, 7.216, 4.273], [4.968, 1.394, 4.892], [6.285, 3.134, 3.506], [9.309, 5.752, 5.072], [9.725, 0.692, 7.226], [0.483, 4.168, 6.489], [5.518, 8.34, 0.979], [8.508, 9.725, 5.748], [2.13, 5.22, 0.942], [8.489, 4.464, 3.137], [4.259, 9.805, 5.866], [7.94, 7.587, 10.27], [4.326, 1.588, 2.037], [2.024, 5.012, 9.134], [2.888, 10.046, 3.728], [7.286, 6.477, 1.611], [4.174, 6.409, 9.659], [3.461, 10.225, 1.057], [7.878, 0.108, 9.589], [3.084, 0.646, 7.462], [6.881, 5.475, 9.154], [5.656, 10.194, 3.228], [4.515, 4.153, 8.525], [2.713, 7.775, 1.656], [9.293, 8.526, 8.339], [9.221, 7.879, 3.284], [4.361, 5.265, 6.082], [10.295, 7.615, 6.308], [0.705, 2.259, 8.777], [8.297, 1.433, 2.005], [2.143, 1.693, 3.558], [1.27, 0.479, 1.154], [1.194, 4.831, 3.871], [7.557, 0.923, 4.539], [5.066, 10.602, 9.649], [7.305, 6.997, 6.684], [2.955, 8.978, 9.179], [5.939, 2.487, 9.89], [4.234, 7.63, 6.942], [8.415, 2.847, 8.964], [8.232, 9.585, 1.236], [10.358, 0.013, 3.534], [9.647, 2.737, 4.896], [2.917, 2.537, 10.607], [0.65, 9.982, 9.151], [4.153, 7.477, 4.029]]}}, "structure_relaxed_by_dft": {"cubic_cell_side_angstrom": 10.756, "positions_angstrom": {"Al": [[2.725, 0.563, 2.331], [0.735, 5.697, 10.353]], "Hf": [[8.587, 7.721, 5.09], [0.873, 2.267, 0.152], [9.51, 0.696, 5.11], [4.279, 8.86, 2.461], [4.551, 1.272, 0.031], [4.737, 3.577, 4.889], [2.689, 8.353, 5.45], [6.581, 3.685, 8.266], [10.159, 3.822, 8.266], [6.503, 4.807, 2.337], [2.578, 6.003, 2.814], [7.851, 1.89, 10.706], [5.98, 6.682, 10.532], [8.35, 6.637, 8.333], [4.476, 9.475, 8.046], [3.566, 4.49, 10.399], [8.085, 4.11, 5.135], [6.698, 9.553, 10.576], [1.814, 9.068, 0.133], [8.352, 10.156, 7.808], [9.589, 4.226, 1.578], [3.436, 5.81, 7.824], [3.093, 0.819, 5.324], [0.456, 5.935, 5.52], [9.034, 7.681, 1.346], [9.872, 0.008, 1.645], [6.363, 1.246, 2.815], [5.554, 6.819, 5.474], [6.254, 10.259, 5.237], [0.595, 8.177, 8.084], [1.086, 0.602, 7.715], [0.983, 2.923, 4.478]], "O": [[9.857, 1.336, 0.052], [6.61, 8.334, 4.662], [10.18, 5.849, 8.759], [5.19, 4.986, 0.759], [6.378, 3.397, 6.255], [1.441, 9.437, 6.587], [1.071, 7.4, 9.924], [1.827, 6.814, 6.887], [6.522, 5.433, 4.422], [5.96, 8.311, 9.036], [0.917, 1.197, 5.726], [7.744, 3.775, 0.809], [6.334, 0.639, 0.827], [10.254, 6.055, 1.011], [10.694, 8.954, 1.02], [10.6, 4.001, 10.388], [0.271, 2.941, 2.068], [4.136, 4.8, 3.263], [8.455, 4.584, 7.211], [2.912, 2.949, 5.455], [6.394, 10.34, 7.243], [1.56, 7.22, 4.252], [4.967, 1.381, 4.865], [6.284, 3.13, 3.497], [9.277, 5.74, 5.048], [9.695, 0.704, 7.214], [0.465, 4.151, 6.47], [5.512, 8.306, 0.983], [8.487, 9.692, 5.742], [2.113, 5.203, 0.936], [8.468, 4.474, 3.132], [4.233, 9.785, 5.851], [7.913, 7.598, 10.254], [4.329, 1.583, 2.036], [1.999, 4.992, 9.098], [2.886, 10.009, 3.719], [7.27, 6.467, 1.61], [4.16, 6.391, 9.623], [3.475, 10.194, 1.047], [7.861, 0.109, 9.561], [3.072, 0.665, 7.434], [6.897, 5.466, 9.142], [5.641, 10.158, 3.219], [4.519, 4.155, 8.497], [2.698, 7.759, 1.646], [9.285, 8.515, 8.368], [9.207, 7.864, 3.283], [4.324, 5.246, 6.052], [10.222, 7.554, 6.363], [0.718, 2.251, 8.783], [8.291, 1.437, 2.004], [2.154, 1.663, 3.53], [1.283, 0.468, 1.15], [1.197, 4.833, 3.858], [7.537, 0.913, 4.534], [5.042, 10.543, 9.63], [7.259, 6.972, 6.669], [2.91, 8.931, 9.11], [5.942, 2.465, 9.845], [4.221, 7.609, 6.918], [8.413, 2.841, 8.937], [8.215, 9.575, 1.258], [10.357, 10.753, 3.541], [9.606, 2.719, 4.861], [2.928, 2.526, 10.579], [0.653, 9.985, 9.14], [4.118, 7.449, 4.007]]}}, "run_times": ["melt and quench on the learned potential PET-MAD-S 1.6 (with VASP's single points, to correct its pressure), 5 runs (98 to 101 atoms): 4,622 to 7,135 s each on 4 vCPUs (AMD EPYC, Intel Xeon).", "r²SCAN+rVV10 relaxation in VASP, 6 runs (98 to 101 atoms): 293 to 741 s each on 16 vCPUs (AMD EPYC, Intel Xeon).", "r²SCAN response to a field in VASP, 4 runs (98 to 101 atoms): 791 to 1,799 s each on 16 vCPUs (AMD EPYC, Intel Xeon).", "r²SCAN+rVV10 force constants in VASP, 4 runs (98 to 101 atoms): 534 to 742 s each on 16 vCPUs (AMD EPYC, Intel Xeon).", "r²SCAN+rVV10 elastic constants in VASP, 6 runs (98 to 101 atoms): 730 to 1,464 s each on 16 vCPUs (AMD EPYC, Intel Xeon).", "HSE06 levels in VASP, 4 runs (98 to 101 atoms): 159 to 302 s each on 16 vCPUs (AMD EPYC, Intel Xeon).", "r²SCAN optical spectrum in VASP, 4 runs (98 to 101 atoms): 527 to 1,118 s each on 16 vCPUs (AMD EPYC).", "melt and quench on the learned potential PET-MAD-S 1.6 (101 atoms): 3,960 s on 4 vCPUs (Intel Xeon)."]}